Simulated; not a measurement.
{"formula": "Li2MgFeF6", "space_group": "P1", "property": "refractive index and optical absorption", "method": {"name": "r²SCAN+U by independent particles, moved to HSE06's gap, without excitons, local fields, phonons or spin–orbit coupling", "program": "dft", "known_error": "We have no test on magnets, and in our tests on 54 other crystals with direct gaps over 1.2 eV, it missed the refractive index measured below the gap by 3% on average."}, "notes": ["In a magnet one shift for all transitions is crude, and those within an ion's own shell, which colour many such crystals, are missing.", "The onsets share the error of HSE06's gap. In our tests on 44 magnetic insulators of 3d metals, HSE06 missed the measured gap, mostly an edge of absorption, by 0.7 eV on average, and was usually too wide.", "Coordinates of k are in the reciprocal axes of the conventional cell.", "The remaining notes are on the crystal's structure and ground state.", "In our tests on five chlorides and bromides, the gap in r²SCAN with a U was up to 1.5 eV too narrow. We have tested no fluoride, whose gap may be several eV too narrow.", "r²SCAN+U can choose the wrong magnetic order, or give one to a crystal that really has none."], "caution": "The crystal's structure or ground state is in some doubt; see the notes after the results.", "structure": {"cell": {"a": 5.064, "b": 5.07, "c": 5.441, "alpha": 116.76, "beta": 91.18, "gamma": 119.66}, "sites": [["Li", "1a", 0, 0, 0], ["Li", "1a", 0.4879, 0.9814, 0.4921], ["Mg", "1a", 0.6979, 0.4067, 0.1135], ["Fe", "1a", 0.2011, 0.4109, 0.62], ["F", "1a", 0.0927, 0.8898, 0.3214], ["F", "1a", 0.299, 0.9243, 0.8346], ["F", "1a", 0.4192, 0.5225, 0.3176], ["F", "1a", 0.607, 0.5329, 0.8336], ["F", "1a", 0.7939, 0.225, 0.332], ["F", "1a", 0.8956, 0.2116, 0.8323]], "relaxed_in": "r²SCAN+U (U = 2.5 eV on Fe)", "starting_structure": "a calculated one from the Alexandria database"}, "values": {"refractive_index_at_long_wavelengths": 1.44, "electronic_permittivity": 2.06, "refractive_index_at_589_nm": 1.44, "birefringence_at_long_wavelengths": 0.003, "birefringence_at_589_nm": 0.003, "abbe_number": 92, "onset_of_direct_absorption_at_1_per_μm_eV": 7.94, "onset_above_band_gap_eV": 3.58, "onset_of_direct_absorption_at_10_per_μm_eV": 8.68, "direct_absorption_at_589_nm_per_μm": 0, "efficiency_of_an_ideal_solar_cell_0.5_μm_thick_by_direct_absorption_percent": 0.0}, "ground_state": {"method": "r²SCAN+U", "program": "dft", "energy_above_hull_meV_per_atom": 24, "magnetic_order": "ferromagnetic", "kind_of_order_is_decided_in_this_method": false}, "notes_on_the_results": {"notes": ["Every transition is moved up by 0.76 eV, which makes the least direct gap 4.39 eV, as in HSE06. The band gap in HSE06 is 4.37 eV, and without phonons nothing is absorbed between the two.", "The transition across r²SCAN+U's least direct gap, at the zone-boundary point k = (0.5, 0, −0.5), is forbidden or nearly so: its Kane energy 2|p|²/m is under 0.01 eV. No transition at that point up to 3.0 eV higher has a mean Kane energy of 1 eV.", "Direct absorption that is under 1 per μm, but can still matter in a thick piece, begins at the least direct gap of 4.39 eV.", "Some polarisation reaches 1 per μm at 7.77 eV, and at 8.28 eV all of them do, a spread of 0.52 eV. The first polarisation lies at 50° from a and the last at 35° from a, 85° apart.", "The remaining notes are on the crystal's structure and ground state.", "The magnetic order is undecided, since the lowest states are too close to rank with confidence."]}, "run_times": {"this_property": ["HSE06 single point with band energies (10 atoms, 60 k-points, bands at 6 k-points, spin-polarised): 38 s on 16 vCPUs (Intel Xeon).", "r²SCAN+U single point with independent-particle optics (10 atoms, 384 k-points, 192-point k-mesh for the optics, 70 bands, k·p interpolation between the k-points, spin-polarised): 50 s on 16 vCPUs (Intel Xeon).", "r²SCAN+U single point with independent-particle optics (10 atoms, 384 k-points, 1 k-point for the optics, 22 empty bands, spin-polarised): 1.7 min on 16 vCPUs (Intel Xeon).", "Together these used 51 vCPU-minutes."]}}